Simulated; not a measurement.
{"formula": "FeNbSe3", "space_group": "P2_1/m", "property": "electric field gradients and quadrupole couplings", "method": {"name": "r²SCAN+rVV10", "program": "dft", "known_error": "In our tests on 74 crystals, none a known magnet or with a U, 83 quadrupole couplings lay typically 10% from the measured ones, but small ones can be far off, and in four salts with nearly degenerate d orbitals Fe's Mössbauer splittings were mostly 1.6 to 3 times too large."}, "notes": ["The gradients are for atoms at rest. Vzz is the tensor's principal value of largest size. A coupling is the size of eQVzz/h, for the isotope's tabulated quadrupole moment Q (Stone, IAEA, INDC(NDS)-0833, 2021). A site's number counts its element's sites in the structure's order.", "The gradients are those of the magnetic state, whose order, uneven filling of the orbitals or slight distortion can give a site a gradient or an asymmetry that the structure's symmetry forbids. Where it makes a site's atoms differ, the largest is given. An NQR line leaves out the hyperfine field of that order, which would split it.", "The remaining notes are on the crystal's structure and ground state.", "r²SCAN+rVV10 can give a metal moments that are too large, or that the real one lacks, and can choose the wrong order."], "caution": "Some of these results are doubtful; see the notes after them.", "values": {"sites": {"Fe": {"Vzz_1e21_V_per_m2": -7.75, "asymmetry": 0.21}, "Nb": {"Vzz_1e21_V_per_m2": -2.49, "asymmetry": 0.33, "Vzz_axis": "at 43° to its shortest bond (to Se)", "isotope": "93Nb", "quadrupole_coupling_size_MHz": 19.3, "highest_NQR_line_MHz": 3.19}, "Se1": {"Vzz_1e21_V_per_m2": -5.06, "asymmetry": 0.1}, "Se2": {"Vzz_1e21_V_per_m2": -5.74, "asymmetry": 0.8}, "Se3": {"Vzz_1e21_V_per_m2": 7.14, "asymmetry": 0.92}}}, "structure": {"cell": {"a": 6.983, "b": 3.519, "c": 9.914, "beta": 115.68}, "sites": [["Fe", "2e", 0.042, 0.25, 0.4057], ["Nb", "2e", 0.9627, 0.25, 0.8142], ["Se", "2e", 0.22, 0.25, 0.6778], ["Se", "2e", 0.3219, 0.25, 0.3345], ["Se", "2e", 0.7746, 0.25, 0.9981]], "relaxed_in": "r²SCAN+rVV10", "starting_structure": "a calculated one, made by putting other elements into a structure from the Materials Project or the Crystallography Open Database and relaxing it with the learned potential PET-OMat"}, "ground_state": {"method": "r²SCAN+rVV10", "program": "dft", "energy_above_hull_meV_per_atom": 35, "magnetic_order": "antiferromagnetic"}, "notes_on_the_results": {"notes": ["By Löwdin's projections, Nb's d orbitals hold 4.08 electrons, and dxy + dx²−y² − (dxz + dyz)/2 − dz² is +0.03, with z along the axis of Vzz. These counts move charge from anions to cations, so they compare only between sites with like neighbours, and to about 0.03 electron. A positive imbalance makes Vzz more positive, but uneven p orbitals, which aren't counted, often outweigh it.", "At Fe, Se1, Se2 and Se3, a coarser mesh of k-points may change the gradient by up to a quarter, or by 0.04 × 10²¹ V/m² where it is small.", "Where the asymmetry is near 1, Vzz's sign and axis say little.", "The remaining notes are on the crystal's structure and ground state.", "The ground state's bands, in r²SCAN+rVV10, touch or overlap only slightly, and that functional can close a real gap."]}, "run_times": {"this_property": ["r²SCAN+rVV10 single point with electric field gradients, 2 runs (20 atoms, spin-polarised): 85 s (216 k-points) and 2.1 min (432 k-points) on 16 vCPUs (AMD EPYC).", "r²SCAN+rVV10 single point (20 atoms, 224 k-points, spin-polarised): 92 s on 16 vCPUs (AMD EPYC).", "Together these used 81 vCPU-minutes."]}}